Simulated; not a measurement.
{"formula": "Y4CuAl", "space_group": "C2/c", "property": "relaxed structure and formation energy", "method": {"name": "r²SCAN", "program": "dft", "known_error": "On alloys and other crystals with few anions or none in our tests, it missed measured formation enthalpies by 0.05 eV per atom and volumes by 1.5% on average. Its competing phases and elements may have used any of our builds. Put on one zero, their energies agreed within 0.13 meV per atom in nine of ten, but about one magnetic run in fifty ended in another state."}, "notes": ["DFT took every step of the relaxation. No distortion of lower symmetry was looked for, except any that an order of spins or orbitals brings, so the crystal may be unstable against one.", "The hull is built from a list of measured and predicted phases of these elements, in the same method. Most of those were relaxed by a learned potential and then loosely by DFT, which in a few left the potential's cell as it was.", "In our tests the cohesive energies of 22 transition metals missed by 0.4 eV per atom on average, and a compound carries its elements' errors in proportion.", "The states at the Fermi level are averaged over about 0.1 eV.", "A label such as Y1 counts that element's sites, in the structure's order.", "The formation energy is relative to hcp Y (ferromagnetic in r²SCAN, unlike the real metal; the moments lower that metal by about 40 meV per Y atom), fcc Cu and fcc Al.", "Our list of phases has no other structure of this formula, so none was compared.", "r²SCAN can give a metal moments that are too large, or that the real one lacks, and can choose the wrong order."], "caution": "Some of these results are doubtful; see the notes after them.", "structure": {"cell": {"a": 8.932, "b": 13.658, "c": 6.208, "beta": 120.25}, "sites": [["Y", "8f", 0.1221, 0.1843, 0.0877], ["Y", "8f", 0.2126, 0.432, 0.3086], ["Cu", "4e", 0, 0.0019, 0.25], ["Al", "4e", 0, 0.6265, 0.25]], "relaxed_in": "r²SCAN", "before_relaxation": {"source": "a calculated one from the Alexandria database", "space_group": "C2/c", "cell": {"a": 8.767, "b": 13.697, "c": 5.674, "beta": 111.79}, "sites": [["Y", "8f", 0.1171, 0.1834, 0.0717], ["Y", "8f", 0.2055, 0.4254, 0.3365], ["Cu", "4e", 0, 0.0006, 0.25], ["Al", "4e", 0, 0.6224, 0.25]]}}, "values": {"formation_energy_eV_per_atom": -0.147, "energy_above_hull_meV_per_atom": 101, "cohesive_energy_eV_per_atom": 4.14, "band_gap_eV": 0.0, "states_at_fermi_level_per_eV_per_atom": 0.86, "unenhanced_sommerfeld_coefficient_mJ_per_K2_per_mol_of_atoms": 2.03, "density_g_per_cm3": 4.53, "volume_Å3_per_atom": 27.26, "magnetic_order": "ferromagnetic", "kind_of_order_is_decided_in_this_method": false, "net_moment_μB_per_formula_unit": 1.41, "dimensions_of_bonding": 3, "is_polar": false, "nearest_neighbours_Å": {"Y–Cu": 2.8, "Y–Al": 3.1}, "neighbours": {"Y1": "2 Cu at 3.08 and 3.12 Å, 2 Al at 3.10 and 3.16 Å and 7 Y at 3.48 to 3.68 Å", "Y2": "2 Cu at 2.80 and 2.93 Å, 2 Al at 3.10 and 3.18 Å and 7 Y at 3.49 to 3.68 Å", "Cu": "8 Y at 2.80 to 3.12 Å and 2 Cu at 3.10 Å", "Al": "8 Y (4 at 3.10, 2 at 3.16 and 2 at 3.18 Å)"}, "lowest_mixture_of_other_formulas": [{"formula": "Y2Al", "space_group": "Pnma", "share_of_atoms": 0.5, "formation_energy_eV_per_atom": -0.336, "structure_is_from": "the Materials Project"}, {"formula": "YCu", "space_group": "Pnma", "share_of_atoms": 0.333, "formation_energy_eV_per_atom": -0.242, "structure_is_from": "the Materials Project"}, {"formula": "Y", "share_of_atoms": 0.167}], "energy_above_that_mixture_meV_per_atom": 101, "lower_form_from_a_second_start": {"space_group": "C2/c", "cell": {"a": 8.585, "b": 12.511, "c": 6.28, "beta": 106.56}, "sites": [["Y", "8f", 0.1094, 0.1706, 0.0458], ["Y", "8f", 0.201, 0.4157, 0.4047], ["Cu", "4e", 0, 0.001, 0.25], ["Al", "4e", 0, 0.625, 0.25]]}}, "notes_on_the_results": {"notes": ["Started from a learned potential's guess instead, DFT relaxes the crystal into another form, with space group C2/c and 26.94 Å³ per atom, which is 6 meV per atom lower, and which the energy above the hull doesn't count. That form is ferromagnetic, with moments of up to 0.08 μB within atomic spheres.", "Neighbours in that form: Y1 has 2 Cu at 2.78 and 2.82 Å (68° apart), 2 Al at 3.14 and 3.28 Å and 8 Y at 3.30 to 3.80 Å. Y2 has 2 Cu at 3.03 and 3.18 Å, 2 Al at 3.13 and 3.17 Å and 8 Y at 3.44 to 3.80 Å. Cu has 8 Y at 2.78 to 3.18 Å and 2 Cu at 3.14 Å. Al has 8 Y at 3.13 to 3.28 Å.", "The other values and the later notes are of the crystal, and not of that form.", "The magnetic order is undecided, since a rougher run with opposed spins, which are slight within the atomic spheres, ended near or below parallel spins and wasn't followed up."]}, "run_times": {"relaxation_and_ground_state": ["The learned potential PET-MAD, first guess at the structure, which DFT may not use (12 atoms): 13 s on 4 vCPUs (AMD EPYC).", "r²SCAN single point, 2 runs (12 atoms, 36 k-points, spin-polarised): 56 to 71 s each on 4 vCPUs (Intel Xeon).", "r²SCAN single point, 26 runs (12 atoms): from 5 s (175 k-points, light settings) to 2.8 min (288 k-points, spin-polarised) on 16 vCPUs, summing to 21 min.", "r²SCAN relaxation, 8 runs (12 atoms): from 11 s (54 k-points, 3 steps) to 4.1 min (288 k-points, spin-polarised, 4 steps) on 16 vCPUs, summing to 10 min.", "r²SCAN single point with band energies (12 atoms, 288 k-points, bands at 222 k-points, spin-polarised): 40 s on 16 vCPUs (AMD EPYC).", "Together these used 8.8 vCPU-hours."]}}